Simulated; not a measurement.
{"compound": "Ru(C5H4Me)(CO)2I", "formula": "C8H7IO2Ru", "g_per_mol": 363.1, "ligands_with_charges_guessed_from_their_bond_lengths": {"C5H4Me": "Cc1cc[cH-]c1, bound by 5 C", "CO": "[C-]#[O+], bound by 1 C", "I": "[I-], bound by 1 I"}, "crystal": "The start is a measured structure (at 150 K, Fuller et al., 2012, doi:10.1039/c1ce05439b; COD 7206912). As it's used here, it's in P-1 and is made of molecules, with 2 C8H7IO2Ru in a primitive cell.", "method": "Plane-wave PAW DFT in VASP 6.6.1, at 520 eV, without spin–orbit coupling. rev-vdW-DF2 relaxed the crystal, with its cell and in its starting symmetry unless a mode at Γ proved clearly unstable, and the free molecule. r²SCAN-D4, r²SCAN+rVV10 and, in all but the dearest crystals, PBE0-D4 are single points on those structures. The compound is taken to stay this crystal and to evaporate whole: melting, other crystal forms, the loss of a ligand and decomposition weren't calculated, so a value doesn't show that it can be sublimed. Each molecule is in a cube that keeps it over 9 Å from its images, with a dipole correction. The crystal's k-mesh is 3×2×2 for its energies, in a primitive cell of 6.9×7.5×10.0 Å. PBE0's exact exchange is cut off at 7 Å in both phases. No larger or smaller molecule was tried in the vapour. Every method shares rev-vdW-DF2's harmonic vibrations. The crystal has no thermal expansion or disorder, which overstates the entropy of sublimation and the pressure. The gas is ideal, with one conformer and any mirror image. Above its melting point the real pressure is the liquid's, which is lower. The vibrations come from finite differences, of 0.015 Å in the gas and 0.015 Å in the crystal, in a cell of 114 atoms at one k-point, with Phonopy and no dipole–dipole correction. Imaginary modes count as real, and none as under 8 cm⁻¹. By our own approximation, each group that can turn has a weak further spring, so that its entropy tends to a free rotor's and doesn't grow without limit.", "known_errors": ["In a check against measurements, rev-vdW-DF2 met our marks for enthalpies and temperatures, but missed our mark for changes between like compounds. They're mostly halides, carbonyls, cyclopentadienyls and β-diketonates, with no amide or alkoxide. Some vibrations, single points and gases' shapes were redone after its first scores.", "On 69 measured crystals the enthalpy's mean error was 13% in rev-vdW-DF2, 13% in r²SCAN-D4, 19% in r²SCAN+rVV10 and 11% in PBE0-D4, with biases of +8%, +3%, +17% and +3%. Part of that is the measurements', as two of one compound differ by 13% on average, in the 39 that have several. In rev-vdW-DF2 the change between 92 like pairs was off by 14 kJ/mol (81% of its mean size), with the right sign in 40 of the 53 changes of 10 kJ/mol or more.", "On 29, the kelvins at which a measured pressure is reached were off by 8%, 12%, 8% and 12%, in that order of methods, and the pressures by a mean 1.0, 1.6, 1.0 and 1.7 powers of ten. For the 16 metal-organics, hypothetical packings included, log10 of the calculated pressure over the measured one averaged +1.2, +1.9, +0.1 and +2.4, and 9 M(acac)3's entropies of sublimation were 12 to 20% too high, which r²SCAN+rVV10's high enthalpies offset.", "Hypothetical packings were off by 24% in 25 enthalpies and 15% in 6 temperatures, in rev-vdW-DF2. The worst temperature, ZrBr4's, was off by -44%.", "A second DFT program, our DFT code, repeated 44 early crystals' static energies on the same structures. It differed by a mean 1.5% in r²SCAN+rVV10, but was always lower in rev-vdW-DF2: by 4 to 7% for compounds with carbon, and by up to 18% for halides.", "In small crystals, 680 eV (six tested) or finer grids (five) moved the static energies by 0.6% at most. Another 3 Å on the least vacuum and the mesh's least repeat (eleven) moved them by up to 0.3%, or 2% in SbI3. A larger cell for the vibrations moved six crystals' entropies by up to 1.6%, and their lowest optical modes by up to 7%, but in 39 whose first cell had forces of over 0.04 eV/Å it moved the entropy by up to 6%, and in 17 of those a low mode by 10 to 58%. ", "For a random 30 early molecules of over 35 atoms, a longer search of the gas's shapes, from another seed, gained at most 0.6 kJ/mol (0.3% of the static energy). "], "spin": {"net_unpaired_electrons": "0", "about": "No other spin of the crystal's own molecule was calculated."}, "sublimation": [{"change": "Ru(C5H4Me)(CO)2I, crystal → Ru(C5H4Me)(CO)2I, gas", "static_energy_kJ_per_mol": {"rev-vdW-DF2": 104.7, "r²SCAN-D4": 96.9, "r²SCAN+rVV10": 110.4, "PBE0-D4": 100.1, "range": "13.5 kJ/mol, 13% of their mean size"}, "enthalpy_at_298_K_kJ_per_mol": {"rev-vdW-DF2": 99.8, "r²SCAN-D4": 92.1, "r²SCAN+rVV10": 105.6, "PBE0-D4": 95.3, "range": "13.5 kJ/mol, 14% of their mean size"}, "entropy_at_298_K_and_1_bar_J_per_mol_K": 209, "zero_point_change_kJ_per_mol": -2.7}], "vapour_pressure_over_the_crystal": {"°C": [25, 50, 100, 150], "log10_Pa": {"r²SCAN-D4": [1.0, 3.0, 4.5], "r²SCAN+rVV10": [-2.6, -1.2, 1.1, 2.8], "PBE0-D4": [-0.8, 0.5, 2.5, 4.1]}, "K_at_which_it_is_133_Pa_(1_Torr)": {"rev-vdW-DF2": 379, "r²SCAN-D4": 350, "r²SCAN+rVV10": 402, "PBE0-D4": 362, "range": "52 K, 14% of their mean size"}}, "parts_of_the_first_static_energy_kJ_per_mol": {"parting_the_rigid_molecules_in_rev-vdW-DF2": 107.9, "their_relaxing_in_the_gas_in_rev-vdW-DF2": -3.2, "the_D4_term_of_r²SCAN-D4": 48.9, "the_D4_term_of_PBE0-D4": 88.8}, "in_rev-vdW-DF2": {"mean_bonds_Å": {"measured": {"Ru–I": 2.71, "Ru–C": 2.143}, "relaxed_crystal": {"Ru–I": 2.734, "Ru–C": 2.151}, "gas": {"Ru–I": 2.714, "Ru–C": 2.153}}, "crystal": {"density_g_per_cm3": 2.484, "short_contacts_between_molecules_Å": {"C···H": 2.79, "O···H": 2.57, "I···H": 3.12, "Ru···O": 4.0}, "lowest_optical_modes_at_Γ_cm-1": "25 35 38 40 47 52 53 58 61 78 79 88", "space_group": "P-1", "hall_symbol": "-P 1", "cell_Å_and_degrees": [6.913, 7.452, 9.993, 92.948, 95.587, 107.986], "fractional_sites": "I 0.7562 0.6252 0.2907; Ru 0.4721 0.2729 0.2697; O 0.7187 0.0895 0.1067; O 0.6786 0.1954 0.5326; C 0.6322 0.1654 0.1728; C 0.5996 0.2273 0.4323; C 0.2482 0.5820 0.1267; C 0.1732 0.0704 0.1838; C 0.1526 0.1432 0.3152; C 0.2135 0.2255 0.0990; C 0.1840 0.3419 0.3126; C 0.2188 0.3921 0.1776; H 0.3256 0.5948 0.0349; H 0.3372 0.6964 0.2034; H 0.0960 0.5993 0.1020; H 0.1545 0.9237 0.1523; H 0.1220 0.0617 0.4025; H 0.2358 0.2181 0.9926; H 0.1768 0.4370 0.3968"}, "gas": {"Ru(C5H4Me)(CO)2I": {"search": "The learned potential OrbMol-v2 relaxed 24 shaken starts, with any groups turned, and no other isomer tried. DFT relaxed the shape that it has in the crystal's start, and the potential's lowest. They ended within 0.3 kJ/mol. One ring was then turned halfway to its next atom and it was relaxed again, which gained under 0.3 kJ/mol, if anything.", "ligand_atoms_at_bonding_distance": "Ru has 7 C and 1 I", "dipole_D": 6.27, "symmetry_within_0.3_Å": {"symmetry_number": 1}, "lowest_modes_cm-1": "23 64 73 88 98 102 129 172 211 315 334 362", "structure_Å": "I 0.801 1.285 1.147; Ru -0.496 -0.410 -0.529; O -3.103 0.279 0.853; O -0.832 1.861 -2.506; C -2.092 0.046 0.329; C -0.705 1.012 -1.722; C 2.360 -1.966 0.669; C -1.003 -2.529 -0.944; C -0.257 -2.009 -2.046; C -0.138 -2.539 0.206; C 1.066 -1.700 -1.575; C 1.144 -2.047 -0.191; H 2.097 -1.799 1.722; H 3.025 -1.153 0.350; H 2.915 -2.918 0.596; H -2.033 -2.875 -0.975; H -0.620 -1.890 -3.064; H -0.399 -2.887 1.203; H 1.882 -1.297 -2.171"}}}, "run_times": ["r²SCAN single point on a molecule, to choose its spin, in VASP (19 atoms): 60 s on 16 vCPUs (AMD EPYC).", "rev-vdW-DF2 relaxation of a crystal and its cell in VASP (38 atoms): 518 s on 16 vCPUs (AMD EPYC).", "rev-vdW-DF2 force constants of a crystal by finite differences in VASP (114 atoms): 6,982 s on 16 vCPUs (Intel Xeon).", "phonons and free energies from the force constants, in Phonopy (38 atoms): 3 s on 4 vCPUs (Intel Xeon).", "single points on a crystal, up to r²SCAN+rVV10, in VASP (38 atoms): 197 s on 16 vCPUs (Intel Xeon).", "single points on a crystal, up to PBE0, in VASP (38 atoms): 1,632 s on 16 vCPUs (AMD EPYC).", "rev-vdW-DF2 single point on a molecule in its crystal's shape, in VASP (19 atoms): 79 s on 16 vCPUs (AMD EPYC).", "a search of a molecule's shapes, with the learned potential OrbMol-v2 (19 atoms): 40 s on 8 vCPUs (AMD EPYC).", "rev-vdW-DF2 relaxation of a molecule in VASP, 3 runs (19 atoms): 502 to 1,962 s each on 16 vCPUs (AMD EPYC, Intel Xeon).", "rev-vdW-DF2 force constants of a molecule by finite differences in VASP (19 atoms): 1,835 s on 16 vCPUs (Intel Xeon).", "single points on a molecule, up to r²SCAN+rVV10, in VASP (19 atoms): 202 s on 16 vCPUs (AMD EPYC).", "single points on a molecule, up to PBE0, in VASP (19 atoms): 105 s on 16 vCPUs (AMD EPYC)."]}